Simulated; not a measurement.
{"formula": "Nb2Mn3Ir", "space_group": "C2/m", "property": "Mössbauer parameters", "of": {"nucleus": "193Ir"}, "method": {"name": "r²SCAN", "program": "our DFT code", "known_error": "In our tests its isomer shifts missed 7 measured ones by 0.12 mm/s on average, of a range of 2.5, but none was in an alloy."}, "notes": ["The parameters are for atoms at rest. They are calculated with harder PAW data than usual. Velocities are for the γ ray of 73 keV. The splitting has the sign of eQVzz, for the ground level's tabulated quadrupole moment Q of +751 mb (Stone, IAEA, INDC(NDS)-0833, 2021).", "The hyperfine field rests on the calculated magnetic order, leaves out its orbital and dipolar parts, which can be as large, and isn't given as a value. It has hardly been tested at this nucleus, and may be several times off.", "The isomer shift is against Ir metal, from the density at the nucleus by a straight line that is fitted to the measured shifts of 7 sites. So few sites make the known error itself unsure, and five of them are complex ions, which we calculated in salts of our own choice. We have compared this nucleus's splitting with measurement in only one oxide, where they agreed.", "Spin–orbit coupling is left out, which can move the gradients at and beside Ir. In our tests it moved some heavy elements' by next to nothing, and Bi's in Bi₂Se₃ by over half.", "The gradients are those of the magnetic state, whose order, uneven filling of the orbitals or slight distortion can give a site a gradient or an asymmetry that the structure's symmetry forbids.", "In our repeats, our DFT code's and VASP's largest splittings of this nucleus differed by over a quarter in 8 of 34 crystals.", "The remaining notes are on the crystal's structure and ground state.", "A non-collinear magnetic order, of which none was calculated, may be lower.", "r²SCAN can give a metal moments that are too large, or that the real one lacks, and can choose the wrong order.", "r²SCAN's large moments on Mn made several metals' volumes over 5% too large in our tests."], "caution": "The crystal's structure or ground state is in some doubt; see the notes after the results.", "values": {"sites": {"Ir": {"isomer_shift_mm_per_s": 1.82, "contact_hyperfine_field_T": null}}}, "structure": {"cell": {"a": 8.624, "b": 5.002, "c": 5.075, "beta": 124.66}, "sites": [["Nb", "4i", 0.3753, 0, 0.6281], ["Mn", "2a", 0, 0, 0], ["Mn", "4e", 0.25, 0.25, 0], ["Ir", "2c", 0, 0, 0.5]], "relaxed_in": "r²SCAN", "starting_structure": "a calculated one from the Alexandria database"}, "ground_state": {"method": "r²SCAN", "program": "our DFT code", "energy_above_hull_meV_per_atom": 29, "magnetic_order": "antiferromagnetic"}, "notes_on_the_results": {"notes": ["At Ir the calculation gives a contact hyperfine field of zero.", "By Löwdin's projections, Ir's d orbitals hold 7.94 electrons, and dxy + dx²−y² − (dxz + dyz)/2 − dz² is −0.03, with z along the axis of Vzz. These counts move charge from anions to cations, so they compare only between sites with like neighbours, and to about 0.03 electron. A positive imbalance makes Vzz more positive, but uneven p orbitals, which aren't counted, often outweigh it.", "The remaining notes are on the crystal's structure and ground state.", "The crystal's structure is within 0.1 Å of space group R-3m.", "Another structure of this formula, one from Alexandria in space group P6_3/mmc, lies 24 meV per atom below the crystal.", "In its magnetic order, a distortion strains the crystal by up to 0.5% and shifts atoms by up to 0.07 Å, which is averaged out in the structure that is given."]}, "run_times": {"this_property": ["Our DFT code, r²SCAN single point with electric field gradients (12 atoms, 1,092 k-points, spin-polarised, 800 eV cutoff): 14 min on 32 vCPUs (Intel Xeon).", "Our DFT code, r²SCAN single point with electric field gradients (12 atoms, 500 k-points, spin-polarised, 800 eV cutoff): 14 min on 16 vCPUs (Intel Xeon).", "Our DFT code, r²SCAN single point (12 atoms, 500 k-points, spin-polarised): 3.6 min on 16 vCPUs (Intel Xeon).", "Together these used 12 vCPU-hours."]}}